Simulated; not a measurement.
{"series": "Si(CH3)2(N(CH3)2)*, on the clean faces of conductors", "what_changes": "the face", "about": "These values are gathered from the members' own records, and the series may have further members that aren't given here. A pair of members is compared in the methods that have both. The methods disagree on it if two put it in opposite orders, each by more than any stated margin, and it's otherwise too close to tell if one is within that margin. Signs are counted likewise. A percentage is null where the mean size is within the margin. Agreement between methods doesn't show that they're right.", "quantities": [{"quantity": "the energy of 4 CH4(g) + NH3(g) + SiH4(g) → Si(CH3)2(N(CH3)2)* + 5.5 H2(g), in eV", "methods_and_checks": ["Plane-wave PAW DFT. rev-vdW-DF2 made the structures and vibrations, from starts that learned potentials proposed, and r²SCAN+rVV10, optB88-vdW and RPBE are single points on those structures. optB88-vdW is close kin to rev-vdW-DF2, so their agreement shows little, and RPBE has no dispersion, so it binds large fragments too weakly. A star marks what is adsorbed. Each fragment is alone in its cell on a clean face, where a film that grows is crowded and rough. Energies are electronic, with no zero-point energy unless they say so. Against 9 binding energies of H, O and small molecules on Ru, Rh and Ir, derived from measurements, the mean absolute error was 0.33 eV (29% of the mean size) in rev-vdW-DF2, 0.49 (43%) in r²SCAN+rVV10, 0.33 (29%) in optB88-vdW and 0.29 (25%) in RPBE. In rev-vdW-DF2, all of them were too strong. RPBE's error is mostly that of NH₃ and two alkanes, which it binds too weakly or not at all. In rev-vdW-DF2, 7 differences between them of over 0.2 eV (0.61 on average) were 25% off, and 100% had the right sign. So rev-vdW-DF2 missed our pass mark (0.2 eV and 25%, with differences under 50% off and 85% right in sign). Trends between faces are barely tested. No measured case had a halogen, a precursor or a large ligand, or was on Mo or a compound."], "members": [{"member": "Mo(110)", "rev-vdW-DF2": -0.09, "r²SCAN+rVV10": -0.04, "optB88-vdW": -0.09, "RPBE": 2.19}, {"member": "W(110)", "rev-vdW-DF2": -0.22, "r²SCAN+rVV10": -0.28, "optB88-vdW": -0.19, "RPBE": 2.05}], "agreement": {"margin": 0.05, "all methods but RPBE": {"on_each_member's_sign": {"agree": 1, "disagree": 0, "too_close_to_tell": 1}, "on_each_pair's_order": {"agree": 1, "disagree": 0}}, "all methods": {"on_each_member's_sign": {"agree": 0, "disagree": 2}, "on_each_pair's_order": {"agree": 1, "disagree": 0}}, "r²SCAN+rVV10 against rev-vdW-DF2": {"on_each_member's_sign": {"agree": 1, "disagree": 0, "too_close_to_tell": 1}, "on_each_pair's_order": {"agree": 1, "disagree": 0}, "mean_difference": -0.005, "mean_absolute_difference_as_percent_of_the_mean_size": 35.5, "mean_absolute_difference_in_changes_between_members_as_percent_of_their_mean_size": 84.6}, "optB88-vdW against rev-vdW-DF2": {"on_each_member's_sign": {"agree": 2, "disagree": 0}, "on_each_pair's_order": {"agree": 1, "disagree": 0}, "mean_difference": 0.015, "mean_absolute_difference_as_percent_of_the_mean_size": 9.7, "mean_absolute_difference_in_changes_between_members_as_percent_of_their_mean_size": 23.1}, "RPBE against rev-vdW-DF2": {"on_each_member's_sign": {"agree": 0, "disagree": 2}, "on_each_pair's_order": {"agree": 1, "disagree": 0}, "mean_difference": 2.27, "mean_absolute_difference_as_percent_of_the_mean_size": 1467.7, "mean_absolute_difference_in_changes_between_members_as_percent_of_their_mean_size": 7.7}}}]}